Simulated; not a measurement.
{"molecule": "VO(NH2)2", "what": "The cross section and rate for the ionisation of diamidooxovanadium by electrons, with its polarisability, in the gas", "formula": "H4N2OV", "ligands": {"NH2": "amido"}, "about": "Each species is calculated as one molecule in vacuum, in its lowest form found. Molecules are chosen to fill series, and some have never been made.", "series": ["The ions of MO(NH2)2, in the gas", "The ions of V(O)X2, in the gas", "The ions of VO(NH2)ₙ, in the gas"], "method": {"structure": "The lowest form found of the neutral, a doublet, from starts that the learned potential OrbMol-v2 proposed. It was relaxed in ωB97X-D3(BJ), in PySCF.", "cross_section": "The binary-encounter-Bethe (BEB) model of Kim and Rudd (Phys. Rev. A 50, 3954), a formula with no fitted constant, on the binding and kinetic energies of Hartree–Fock orbitals from PySCF 2.15.1. Those are in def2-TZVP. The level with the largest share (60%) of the orbital that ωB97X-D3(BJ)'s ion lacks is moved to ωB97M-V's vertical ionisation energy, as is any that lies above that, and the others keep Hartree–Fock's energies, which are often too deep. The rates depend strongly on those levels, so they're rougher than the peak. It's the total over all the ions that a collision gives, but leaves out excitation followed by autoionisation. Orbitals of like energies are listed together. Atoms beyond Ne have that basis uncontracted, and SBKJC core potentials, after Huo and Kim (Chem. Phys. Lett. 319, 576). Ionisation from those cores is left out.", "on_G₀W₀'s_levels": "The same sum, on ωB97X-D3(BJ)'s orbitals in that basis, with their binding energies from PySCF's G₀W₀ (density-fitted, by analytic continuation), and with no level moved. Each estimates a band of the photoelectron spectrum, without spin–orbit coupling, though beyond about 20 eV a real band often breaks up into satellites. Levels that DFT puts deeper than 40 eV only keep DFT's energies, and are marked so. A level's make-up is Löwdin's, in the free atoms' orbitals. Each spin has levels of its own, which only roughly stand for the ion's multiplets.", "dipole_and_polarisability": "ωB97M-V without its VV10 term, in PySCF, with all electrons in x2c-TZVPPall and diffuse functions. The polarisability is the electronic part alone, from the dipole in small static fields."}, "checks_against_measurements": ["On 1 measured peak cross section of a transition metal's compound, BEB on Hartree–Fock's levels is off by 0.30 Å² (2.0%), but that is too few to judge. BEB on G₀W₀'s levels is off by 9.7%.", "The rates, and the cross sections away from the peak, aren't checked.", "On 23 measured first photoelectron bands of transition metals' compounds (mostly closed shells), G₀W₀ is off by a mean of 0.25 eV (2.6%) and at most 0.7 eV, which passes the limit of 5% that was set beforehand. Their deeper levels aren't checked.", "On 16 measured polarisabilities (of hydrides, halides, three metallocenes and OsO4), ωB97M-V is off by a mean of 0.31 Å³ (3.6%), which passes the limit of 6% that was set beforehand, as do its trends. It had no case like this one, so this counts as unchecked."], "doubts": ["Some of these results are doubtful; see the notes after them."], "vertical_ionisation_energy_eV": {"ωB97M-V": 8.31, "PBE0-D3(BJ)": 8.2, "r²SCAN-D4": 7.87, "B2GP-PLYP-D3(BJ)": 7.39, "CCSD(T)": 7.86}, "Hartree–Fock_orbitals_[binding_eV,kinetic_eV,electrons]": [[10.9, 37.4, 1], [11.2, 40.8, 2], [11.5, 41.9, 1], [12.5, 80.6, 1, "moved to the ionisation energy"], [12.6, 55.0, 1], [12.9, 61.4, 1], [13.6, 56.9, 1], [14.2, 61.5, 1], [14.2, 82.7, 1], [14.7, 76.8, 1], [15.2, 53.9, 2], [15.6, 44.4, 1], [17.0, 84.3, 1], [17.7, 35.9, 3], [17.9, 41.3, 1], [30.2, 51.3, 4], [32.2, 83.2, 1], [33.7, 86.4, 1], [56.0, 75.3, 2], [57.9, 73.0, 1], [60.0, 75.0, 3], [89.7, 41.3, 1], [92.4, 41.4, 1], [422.9, 601.9, 4], [559.1, 794.6, 2]], "BEB_cross_section_Å²": {"10 eV": 0.0898, "12 eV": 0.335, "15 eV": 1.19, "20 eV": 3.11, "30 eV": 6.01, "50 eV": 8.68, "70 eV": 9.49, "100 eV": 9.57, "200 eV": 8.06, "500 eV": 4.98, "1000 eV": 3.09}, "its_peak": {"eV": 86, "Å²": 9.63}, "BEB_rate_coefficient_for_Maxwellian_electrons_m³_per_s": {"kT = 2 eV": {"value": 2.2e-16, "with_the_methods'_highest_and_lowest_ionisation_energies": [2.2e-16, 3e-16]}, "kT = 3 eV": {"value": 1.7e-15, "with_the_methods'_highest_and_lowest_ionisation_energies": [1.7e-15, 2e-15]}, "kT = 5 eV": {"value": 1.1e-14, "with_the_methods'_highest_and_lowest_ionisation_energies": [1.1e-14, 1.2e-14]}, "kT = 10 eV": {"value": 6.1e-14, "with_the_methods'_highest_and_lowest_ionisation_energies": [6.1e-14, 6.3e-14]}}, "on_G₀W₀'s_levels": {"G₀W₀_levels_[binding_eV,kinetic_eV,electrons,make-up]": [[8.5, 101.7, 1, "70% V 3d"], [10.1, 40.7, 2, "92% N 2p"], [10.4, 48.3, 2, "78% N 2p, 22% V 3d"], [11.7, 57.8, 2, "68% O 2p, 22% N 2p"], [12.2, 66.8, 2, "72% O 2p, 26% V 3d"], [12.3, 84.3, 2, "68% O 2p, 22% V 3d"], [13.6, 59.8, 2, "52% N 2p, 24% V 3d"], [13.9, 47.3, 1, "72% N 2p"], [14.0, 55.7, 1, "64% N 2p"], [16.6, 37.0, 4, "63% N 2p, 30% H 1s"], [26.2, 52.4, 4, "62% N 2s, 30% H 1s"], [27.4, 86.1, 2, "82% O 2s"], [48.6, 74.3, 2, "98% V 3p", "DFT's"], [50.1, 73.5, 4, "97% V 3p", "DFT's"], [77.1, 40.8, 2, "96% V 3s", "DFT's"], [391.7, 601.4, 4, "100% N 1s", "DFT's"], [522.7, 793.8, 2, "100% O 1s", "DFT's"]], "BEB_cross_section_Å²": {"10 eV": 0.0615, "12 eV": 0.531, "15 eV": 1.8, "20 eV": 4.11, "30 eV": 7.32, "50 eV": 10.2, "70 eV": 11.0, "100 eV": 11.0, "200 eV": 9.21, "500 eV": 5.66, "1000 eV": 3.49}, "its_peak": {"eV": 84, "Å²": 11.1}, "BEB_rate_coefficient_for_Maxwellian_electrons_m³_per_s": {"kT = 2 eV": 3.1e-16, "kT = 3 eV": 2.4e-15, "kT = 5 eV": 1.5e-14, "kT = 10 eV": 7.6e-14}, "agreement": "Its first level, at 8.52 eV, is 2% above ωB97M-V's vertical ionisation energy. Its peak is 16% above that on Hartree–Fock's levels, and its rate at kT = 3 eV is 39% above theirs."}, "in_ωB97M-V": {"dipole_moment_D": 3.18, "mean_polarisability_Å³": 8.56}, "atoms_in_ωB97X-D3(BJ)_Å": "V 0.000 0.000 0.000; O -0.712 -0.530 -1.287; N 1.572 -0.842 0.528; H 2.135 -0.609 1.335; H 1.995 -1.618 0.037; N -0.783 1.428 0.898; H -0.434 1.871 1.737; H -1.639 1.882 0.610", "notes_on_the_results": {"doubts": ["ωB97M-V is 0.45 eV from CCSD(T) for the vertical ionisation energy, so the main value is unsure.", "CCSD(T) is unsure, since its triples move it by 0.72 eV for the vertical ionisation energy."]}, "run_times": ["ωB97X-D3(BJ) relaxations of a neutral species, with its vibrations, and its single points in four functionals and with spin–orbit coupling, and its ions at that structure, its Hartree–Fock orbitals and its dipole in small fields, in PySCF (8 atoms): 919 s on 4 vCPUs (AMD EPYC).", "ωB97X-D3(BJ) single points of a neutral and its cation, with the neutral's Hartree–Fock orbitals and G0W0 levels, in PySCF (8 atoms): 84 s on 4 vCPUs (AMD EPYC)."]}